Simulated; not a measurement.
{"property": "core-level binding energies and their shifts (XPS)", "surface": "hydroxylated monoclinic HfO₂(-111), with 2.3 terminal OH and 2.3 bridging OH per nm²", "species": "RuCp2 (bis(cyclopentadienyl)ruthenium), adsorbed whole. 1 of its C is bonded to 1 Hf of the surface.", "structure_from": "r²SCAN+rVV10 in our DFT code relaxed it, after a search with a learned potential. It's the lowest structure found in which the adsorbate stays whole, and its reactions, which may lead lower, weren't searched for. In that functional it lies at -0.82 eV from the clean slab and the free adsorbate.", "series": ["Core levels after adsorption of compounds of Ru on hydroxylated monoclinic HfO₂(-111), with 2.3 terminal OH and 2.3 bridging OH per nm², changing the ligands", "Core levels after adsorption of the compounds MCp2 on hydroxylated monoclinic HfO₂(-111), with 2.3 terminal OH and 2.3 bridging OH per nm², changing the central atom M", "Core levels after adsorption of RuCp2 on hydroxylated crystalline oxides, changing the oxide", "Core levels after adsorption of RuCp2 on hydroxylated HfO₂, changing its form and face", "Core levels after adsorption of RuCp2 on the metals, nitrides and oxides that meet in selective deposition, changing the surface", "Core levels after adsorption of RuCp2 on monoclinic HfO₂(-111), changing how the surface is ended"], "slab": "The slab was cut from the bulk crystal, with 3 trilayers, of which the lowest is held. Water was split on it, at places that were sought with the learned potential PET-MAD and ranked in r²SCAN+rVV10. Its back has the same ending, which is held too. Here its cell has 22 H, 78 O, 36 Hf, Ru and 10 C in all, on 1.31 nm², which makes 0.76 of the added species per nm². A terminal OH can lean over to bridge two Hf at almost no change of energy, so an adsorbate can move it. On the like face of ZrO₂ every OH is bridging.", "definition": "A binding energy is the energy that takes one electron out of that atom's core shell, with the other electrons relaxed and the nuclei held, as in the main line of an X-ray photoelectron spectrum (XPS). It counts from the clean face's vacuum level, with the substrate's own lines held where they are on the clean face, as spectra are aligned in practice. A measured spectrum counts from the sample's Fermi level, and so lies several eV lower, so it's the distances between the lines here, the substrate's included, that compare with one. A shift is this line less the other, so that a positive one is a higher binding energy. Its initial-state part is the change in the depth of the shell's Kohn–Sham level without a hole, and its final-state part is the rest, which is negative where the hole is better screened. Satellites, multiplets and vibrations are left out.", "method": "Plane-wave PAW DFT in VASP 6.6.1, in r²SCAN, HSE06 and PBEsol, all on that one structure, with a cutoff of 450 eV, real-space projectors, Gaussian smearing of 0.05 eV, the Γ point, and the Coulomb kernel cut off across the vacuum. The PAW files are H, O, Hf_sv_GW, Ru and C. Each energy is the difference of two self-consistent total energies, with and without the hole (ΔSCF). The hole is spherical and has no spin, and the rest of the core is frozen. The runs have no spin. The electron leaves the slab. Our own classical correction turns the thin slab, with a hole in every cell, into a thick solid with one hole. It treats the hole as a charge in a layered dielectric (after Komsa and Pasquarello, Phys. Rev. Lett. 110, 095505, 2013), whose permittivity is the slab's own answer to a field in r²SCAN. With a hole the bands' fillings are held, with few or no empty bands, so VASP's warnings of too few bands and of their order are expected. The energy is minimised until a step gains under 3 meV, or for at most 16 steps (twice, if those still gain over 30), in PBEsol from the ground state's orbitals, and then in each other functional from the last one's. That aims at the state which grows out of the ground state, though where the hole pulls an empty level down, electrons can drift into it. Charges are Bader's, from critic2, and count the hole's own. They're only a rough guide to a shift, since a hole makes its atom's basin swell, and the border between two atoms of one element moves easily. So a species' gain of Bader electrons overstates what the hole draws from the slab, most of all where its atom is bonded to the surface. A bond here is a distance within about 0.4 Å of the sum of two covalent radii.", "scale": "The calculation gives only differences, so each functional is made to match one measured line of each element, which no shift depends on: Ru 3d5/2 at 280 eV from the Fermi level in ruthenium (as given by the X-Ray Data Booklet), with HSE06 made to match r²SCAN on RuCp2 gas instead; C 1s at 290.84 eV in CH4 gas (as given by Wang and Chong, 2025); Hf 4f7/2 at 14.2 eV from the Fermi level in hafnium (as given by the X-Ray Data Booklet), with HSE06 made to match r²SCAN on HfCl4 gas instead; O 1s at 539.9 eV in H2O gas (as given by Ozaki et al., 2016). ", "known_errors": "Our lab check was on OH, water and small molecules on oxides, half of them on TiO₂. r²SCAN missed 14 measured shifts between two lines of one element in one sample by 0.30 eV on average, or 11% of their mean size (HSE06 by 0.31 eV and PBEsol by 0.29 eV), and by 1.1 at most, and had the right sign in 14 of the 14 of 0.2 eV or more. It missed 4 distances between lines of unlike elements by 0.34 eV on average, or 0.16% (HSE06 by 0.26 eV and PBEsol by 0.53 eV), and by 0.5 at most. That met our own marks. It had no case like this one, with such a species on this sort of substrate, so these values' errors may be larger. A transition metal's own line in a compound is less sure: r²SCAN missed 6 measured shifts of Ti, Cr, Fe and Co between gases by 0.45 eV on average, or 18% (HSE06 by 0.30 eV). The scale of Ru and Hf is set in a metallic crystal, and carries over to other materials less well. On such scales r²SCAN's binding energies of gases were off from measurements by -0.1 to +0.1 eV for Sn, -1.2 to -0.3 eV for Ti, -1.1 to -0.3 eV for Cr, +0.3 to +0.4 eV for Fe and +0.2 to +0.9 eV for Co (at most 0.3%), and no other element was tested. A distance between such a line and another element's has that error too, and shifts between like compounds should be surer. On the molecules by which we chose the PAW files, r²SCAN's shifts differed on average from those of all-electron PySCF, whose whole core relaxes, by 0.34 eV for Ru (5%; 3 molecules; 0.07 eV in the final-state part alone), 0.05 eV for C (1%; 10 molecules; 0.03 eV in the final-state part alone), 0.04 eV for Hf (2%; 3 molecules; 0.25 eV in the final-state part alone) and 0.03 eV for O (2%; 8 molecules; 0.05 eV in the final-state part alone). In tests on a few insulators and semiconductors, a line moved by 0.03 eV on average and 0.16 at most with the holes twice as far apart, at the same coverage (21 holes, in PBEsol); by 0.03 eV on average and 0.10 at most with a thicker slab (9 holes, in PBEsol); by 0.01 eV on average and 0.08 at most with a finer k-mesh (15 holes, in PBEsol); by 0.03 eV on average and 0.13 at most with a cutoff of 600 eV and exact projectors (9 holes, in r²SCAN). Between our thin slabs of one compound, the distance of the substrate's own lines from each other varies by up to about 0.4 eV (0.7 in SrTiO₃). No shift of a surface species from a free molecule was checked against measurements, and such a one also has the error of the face's vacuum level. The lines are for this coverage, and include the field of the species in the other cells. In three PBEsol tests outside metals, a quarter of the coverage moved a line by 0.14 to 0.37 eV, or 14 to 27% of the species' change to the vacuum level. A line also depends on its structure: bonds 0.02 Å shorter moved one molecule's Hf 4f by 0.22 eV.", "substrate": {"about": "Its own lines are of a hole on one atom near the clean slab's middle, which is only 5 Å under its outermost atoms, moved by their initial-state shifts to the mean of that element's atoms there.", "binding_energy_eV": {"Hf 4f7/2": {"r²SCAN": 21.33, "HSE06": 21.31, "PBEsol": 20.97}, "O 1s": {"r²SCAN": 535.2, "HSE06": 535.2, "PBEsol": 535.35}}, "standard_deviation_of_those_atoms'_levels_in_r²SCAN_eV": {"Hf": 0.05, "O": 0.21}, "electronic_permittivity_in_the_slab's_middle_in_r²SCAN": 4.5, "change_of_the_vacuum_level_from_the_clean_face's_in_r²SCAN_eV": -0.4}, "lines": [{"line": "Ru 3d5/2", "atom": "Ru1", "which_is": "Ru in RuCp2, bonded to 10 C", "atoms_like_it_with_itself": 1, "bond_lengths_ang": {"C": "2.17 to 2.19"}, "height_over_the_clean_face's_outermost_heavy_atom_ang": 3.2, "binding_energy_eV": {"r²SCAN": 285.48, "HSE06": 285.49, "PBEsol": 285.36}, "shifts": [{"from": "free RuCp2's Ru bonded to 10 C", "eV": {"r²SCAN": -0.28, "HSE06": -0.28, "PBEsol": -0.36}, "initial-state_part_in_r²SCAN_eV": 0.67, "final-state_part_in_r²SCAN_eV": -0.95}], "in_r²SCAN": {"bader_charge_without_and_with_the_hole_e": [0.61, 0.38], "species'_gain_of_bader_electrons_with_the_hole": 0.09, "correction_for_the_hole's_images_already_included_eV": 3.1}}, {"line": "C 1s", "atom": "C2", "which_is": "C in RuCp2, bonded to H, 2 C and Ru, and to Hf of the surface", "atoms_like_it_with_itself": 1, "bond_lengths_ang": {"H": [1.08], "C": [1.44, 1.44], "Ru": [2.18], "surface Hf": [2.86]}, "height_over_the_clean_face's_outermost_heavy_atom_ang": 1.2, "binding_energy_eV": {"r²SCAN": 289.7, "HSE06": 289.79, "PBEsol": 289.77}, "shifts": [{"from": "free RuCp2's C bonded to H, 2 C and Ru", "eV": {"r²SCAN": -0.38, "HSE06": -0.38, "PBEsol": -0.44}, "initial-state_part_in_r²SCAN_eV": 0.71, "final-state_part_in_r²SCAN_eV": -1.09}], "in_r²SCAN": {"bader_charge_without_and_with_the_hole_e": [-0.28, -1.28], "species'_gain_of_bader_electrons_with_the_hole": 0.09, "correction_for_the_hole's_images_already_included_eV": 2.98}}, {"line": "C 1s", "atom": "C3", "which_is": "C in RuCp2, bonded to H, 2 C and Ru", "atoms_like_it_with_itself": 9, "bond_lengths_ang": {"H": [1.08], "C": [1.43, 1.44], "Ru": [2.17]}, "height_over_the_clean_face's_outermost_heavy_atom_ang": 1.5, "binding_energy_eV": {"r²SCAN": 289.61, "HSE06": 289.71, "PBEsol": 289.67}, "shifts": [{"from": "free RuCp2's C bonded to H, 2 C and Ru", "eV": {"r²SCAN": -0.47, "HSE06": -0.46, "PBEsol": -0.55}, "initial-state_part_in_r²SCAN_eV": 0.6, "final-state_part_in_r²SCAN_eV": -1.07}], "in_r²SCAN": {"bader_charge_without_and_with_the_hole_e": [-0.13, -1.23], "species'_gain_of_bader_electrons_with_the_hole": 0.09, "range_of_the_like_atoms'_initial-state_shifts_from_this_one_eV": [-0.05, 0.02], "correction_for_the_hole's_images_already_included_eV": 3.01}}, {"line": "Hf 4f7/2", "atom": "Hf4", "which_is": "surface Hf bonded to 6 O, and to C of the species", "atoms_like_it_with_itself": 1, "bond_lengths_ang": {"O": [2.03, 2.05, 2.14, 2.15, 2.18, 2.21], "species C": [2.86]}, "height_over_the_clean_face's_outermost_heavy_atom_ang": -1.6, "doubt": "Its energy was slow to settle, probably as electrons drifted into a level that the hole pulls down. So every functional's value may include some or all of that transfer, and a measured line may be split, or lie higher. ", "binding_energy_eV": {"r²SCAN": 21.54, "HSE06": 21.59, "PBEsol": 21.17}, "shifts": [{"from": "the substrate's own line", "eV": {"r²SCAN": 0.21, "HSE06": 0.29, "PBEsol": 0.2}, "initial-state_part_in_r²SCAN_eV": 0.24, "final-state_part_in_r²SCAN_eV": -0.03}], "in_r²SCAN": {"bader_charge_without_and_with_the_hole_e": [2.65, 2.75], "correction_for_the_hole's_images_already_included_eV": 2.64}}], "agreement_of_the_functionals": {"shifts_whose_sign_they_agree_on": 4, "shifts_whose_sign_they_disagree_on": 0, "their_mean_span": "0.08 eV, or 23% of the shifts' mean size"}, "clean_face's_top_atoms'_binding_energies_in_r²SCAN_eV": ["Hf bonded to 7 O, 1.9 Å deep: 21.28", "Hf bonded to 7 O, 2.2 Å deep: 21.59", "Hf bonded to 6 O, 1.9 Å deep: 21.52"], "structure": {"about": "In Å, with z along the outward normal. The atoms with lines are numbered, and the rest of the species and the slab's nearest atoms follow.", "cell_ang": [[11.87, 0.0, 0.0], [-4.945, 11.033, 0.0], [0.0, 0.0, 27.0]], "atoms": ["Ru1 0.00 0.00 0.00", "C2 0.30 -0.58 -2.07", "C3 1.21 0.48 -1.74", "Hf4 0.98 -0.62 -4.85", "C 0.52 0.52 2.05", "C 1.20 -0.68 1.69", "C 0.22 -1.67 1.38", "C -1.07 -1.09 1.55", "C -0.89 0.27 1.96", "H 0.98 1.45 2.33", "H 2.27 -0.81 1.65", "H 0.42 -2.69 1.07", "H -2.02 -1.58 1.40", "H -1.67 0.98 2.18", "C 0.44 1.62 -1.40", "C -0.95 1.28 -1.49", "C -1.04 -0.08 -1.91", "H 2.29 0.44 -1.79", "H 0.83 2.58 -1.10", "H -1.78 1.94 -1.31", "H -1.96 -0.63 -2.08", "H 0.58 -1.61 -2.29", "O 1.96 -1.56 -6.36", "O 2.25 0.96 -5.16", "O -0.81 -0.60 -6.03", "O 2.71 -1.42 -3.87", "O 0.04 -2.58 -4.57", "O -0.10 1.27 -4.48", "H 3.24 -0.69 -3.47", "O 4.03 0.89 -3.21", "H -1.52 -2.89 -2.71", "O -2.32 -2.80 -3.24", "H -2.41 3.03 -3.49", "H 4.88 0.84 -2.76", "O -2.94 2.28 -3.88", "H -0.84 4.50 -2.73", "O -3.11 -0.35 -4.96", "O -1.65 4.56 -3.24", "Hf 3.71 -2.43 -5.46", "Hf -2.02 -2.19 -5.17", "Hf 1.14 2.79 -5.17", "Hf -1.89 1.24 -5.47", "O 0.87 -0.02 -8.35"]}, "run_times": ["the ground state of a slab in VASP, in PBEsol and then r²SCAN and then HSE06, with its answer to a field (147 atoms): 3,449 s on 16 vCPUs (Intel Xeon).", "a core hole of a slab in VASP, in PBEsol and then r²SCAN and then HSE06, 4 runs (147 atoms): 2,737 to 3,085 s each on 16 vCPUs (AMD EPYC, Intel Xeon)."]}